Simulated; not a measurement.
{"formula": "SnSeS", "space_group": "P3m1", "property": "refractive index and optical absorption", "method": {"name": "r²SCAN+rVV10 by independent particles, moved to HSE06's gap, without excitons, local fields, phonons or spin–orbit coupling", "program": "dft", "known_error": "In our tests on 54 crystals with direct gaps over 1.2 eV, it missed the refractive index measured below the gap by 3% on average, while Abbe numbers were about a quarter too high, and absorption near the edge was often only half the measured."}, "notes": ["Local fields would lower the index and the absorption most for light polarised perpendicular to its layers. In our tests on four layered semiconductors, that index less the one within the layers was 0.2 to 0.6 too high, so a large birefringence may be half the real one, and a small one many times too small or of the wrong sign.", "The onsets share the error of HSE06's gap. In our tests on 150 semiconductors to which it gave 1 to 4 eV, HSE06 missed the measured gap by 0.3 eV on average, and was up to about 1 eV too narrow in ionic ones.", "Coordinates of k are in the reciprocal axes of the conventional cell.", "The remaining notes are on the crystal's structure and ground state.", "The gap in r²SCAN+rVV10 is typically 20 to 30% too narrow, by our tests.", "With spin–orbit coupling a gap in r²SCAN+rVV10 is usually too narrow, so it needn't be nearer the real one than the gap without."], "caution": "Some of these results are doubtful; see the notes after them.", "values": {"refractive_index_at_long_wavelengths": 2.85, "electronic_permittivity": 8.12, "refractive_index_at_589_nm": 3.27, "refractive_index_at_589_nm_by_polarisation": {"across c": 3.3, "along c": 3.21}, "birefringence_at_long_wavelengths": 0.118, "birefringence_at_589_nm": 0.091, "abbe_number": null, "onset_of_direct_absorption_at_1_per_μm_eV": 2.21, "onset_above_band_gap_eV": 0.58, "onset_of_direct_absorption_at_10_per_μm_eV": 2.49, "direct_absorption_at_589_nm_per_μm": 0, "efficiency_of_an_ideal_solar_cell_0.5_μm_thick_by_direct_absorption_percent": 12.5}, "structure": {"cell": {"a": 3.744, "c": 6.097}, "sites": [["Sn", "1a", 0, 0, 0], ["Se", "1b", "1/3", "2/3", 0.2611], ["S", "1c", "2/3", "1/3", 0.7624]], "relaxed_in": "r²SCAN+rVV10", "starting_structure": "a calculated one from the Materials Project"}, "ground_state": {"method": "r²SCAN+rVV10", "program": "dft", "energy_above_hull_meV_per_atom": 14, "magnetic_order": "none"}, "notes_on_the_results": {"notes": ["Every transition is moved up by 0.46 eV, which makes the least direct gap 2.19 eV, as in HSE06. The band gap in HSE06 is 1.62 eV, and without phonons nothing is absorbed between the two.", "The transition across r²SCAN+rVV10's least direct gap, at a point near k = (0, 0.45, 0.27), is weak: its Kane energy 2|p|²/m is 0.33 eV, as a mean over polarisations (0.49 across c and 0.00 along c). The first transition at that point whose mean Kane energy is 1 eV or more lies 0.42 eV higher.", "The polarisations' onsets lie close together: their spread, from where one reaches 1 per μm to where all do, is 0.07 eV.", "Up to 9 eV, the mean ε₂, smoothed, has peaks of 5.7 at 3.4 eV, 12 at 4.8 eV and 15 at 6.1 eV.", "The mean index rises by 0.3684 from 656 to 486 nm, for an Abbe number of 6.2, which doesn't count, since the crystal absorbs at or near those wavelengths.", "Sunlight (AM1.5G) offers 24.7 mA/cm² above the band gap of 1.62 eV, of which a film 500 nm thick on a mirror, with no reflection at its front, absorbs 10.4 by direct transitions. With only the radiative loss of a perfect absorber with that gap, a film's efficiency would be 12.5%. With so indirect a gap a real film also absorbs with a phonon's help, as silicon does, and could be far more efficient.", "Spin–orbit coupling, which is left out, narrows the least direct gap by 0.13 eV, and may move the onsets by as much. The absorption at 589 nm could then be much stronger.", "The remaining notes are on the crystal's structure and ground state.", "Another structure of this formula, one from OQMD in space group Pmn2_1, lies 9 meV per atom below the crystal."]}, "run_times": {"this_property": ["HSE06 single point with band energies (3 atoms, 243 k-points, bands at 7 k-points): 25 s on 16 vCPUs (Intel Xeon).", "r²SCAN+rVV10 single point with independent-particle optics, 2 runs (3 atoms, 288 k-points): 11 s (1 k-point for the optics, 7 empty bands) and 28 s (15 empty bands) on 4 vCPUs (AMD EPYC).", "Together these used 9.3 vCPU-minutes."]}}